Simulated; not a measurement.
{"material": "amorphous SiO₂/largely crystalline HfO₂ with an oxide layer of 75% Gd and 25% In", "family": "dipole layers between amorphous silica and largely crystalline hafnia", "design": {"dopant": "Gd", "codopant": "In", "share": 25}, "added_cations_1e14_per_cm2": {"Gd": 5.44, "In": 1.81}, "method": "Learned potentials made this structure. NEP89 quenched the two films, and PET-MAD relaxed them, and then, with every mass set to 25 u, melted the middle of the stack at 5000 K, held it at 3200 K for 4.5 ps, cooled it to 1400 K in 9 ps and then to 100 K, and relaxed it. r²SCAN in VASP at 420 eV (PAW, Γ point, dipole correction) then relaxed it for up to 12 steps, towards 0.12 eV/Å. Atoms tagged 0 stayed where the potentials put them, and those tagged 2 moved as one body. A threshold shift is the vacuum step of a blank, which is the same stack with a layer of HfO₂, less this stack's. The learned potential is poor for open 4f shells, so it melted Y in place of Gd, and only the DFT relaxation tells the two apart. There Gd is trivalent, with its 4f electrons held in the core, so their levels are left out of the gap. Our DFT code has no PAW file of Eu, Gd or Yb with 4f in the core, so VASP calculated these cells. The undoped ones are our DFT code's.", "check_against_measurements": "This method missed its check: for six elements, differences between mean shifts were 0.32 V off, where 0.25 was allowed and predicting no change gives 0.44. That supports a large change's direction, and not its size. The other quantities are unchecked. Measured with Gd alone, in other stacks: about −0.35 V from a cap of unknown dose, though +0.11 V without the gate's silicon overlayer (Caraveo-Frescas et al., Applied Physics Letters, 2012). No measured shift was compared for In.", "limits": "There is no silicon channel, gate metal or fixed charge, and the layer was put at the interface by hand. The potentials have no explicit long-range electrostatics. PET-MAD's energies favour large dipoles more than r²SCAN's do, so it probably exaggerates differences between layers. The slab's free faces can set its gap. The melt's height is fixed by an assumed volume for each oxide, which the added thickness mostly repeats.", "note": "This is one small glass. Its step scatters from glass to glass by 0.6 to 1.2 V, depending on the layer, so only the mean of many is a prediction. A state's shares are of its weight inside VASP's PAW spheres, and another division would give other shares.", "zero_of_the_shifts": "The blank only adds HfO₂ to HfO₂, which should shift nothing, yet its vacuum step lies 0.26 ± 0.05 V from that of the stack with no layer, for an unknown cause. So the zero of these shifts is unsure by about that much, and those from the blank were mostly more negative than the measured ones.", "threshold_shift_of_all_cells_V": {"mean": -0.324, "standard_error": 0.075, "cells": 127, "mean_from_the_stack_with_no_layer": -0.064}, "r2SCAN": {"vacuum_step_hafnia_less_silica_eV": -1.677, "slab_gap_eV": 3.531, "highest_filled_state_shares": {"O": 0.95, "Si": 0.0, "Hf": 0.01, "Gd": 0.03, "In": 0.0}, "lowest_empty_state_shares": {"O": 0.16, "Si": 0.0, "Hf": 0.83, "Gd": 0.01, "In": 0.01}, "threshold_shift_V": 0.281, "largest_force_left_eV_per_angstrom": 0.183, "dopants": {"Gd": {"effective_coordination_number": 5.71, "oxygen_bond_angstrom": 2.309, "share_of_its_oxygens_on_Si": 0.36, "share_of_its_oxygens_on_Hf": 0.64}, "In": {"effective_coordination_number": 5.05, "oxygen_bond_angstrom": 2.15, "share_of_its_oxygens_on_Si": 0.3, "share_of_its_oxygens_on_Hf": 0.8}}, "Si_O_Si_bridges": 42, "oxygens_on_one_Si": 12, "O_O_bonds": 0}, "structure_from_the_learned_potentials": {"cell_angstrom": [10.5, 10.5, 29.0], "elements": "O O Si O Si O O O O O Si Si O O O O O O O Si O O Si O O O O O Si O O O O Si O Si O Si O O Si O O O Si O O O Si O Si Si Si Si Si O O O O O O O O O Si Si Si Si O Si O Si O O O Hf O O O O O O O Hf Hf O O O O O Hf Hf O O O O O O Hf Hf O O Hf O Hf O O Hf Hf O Hf Hf O O Hf O Hf O O Hf O O O O O O Hf O Hf O O Hf O O O Hf O Hf Hf O O Hf Hf O Gd Gd O In O O O O O O Gd O Gd Gd Gd O O O O In", "tags": "11101100100001111100010011001010101110101001101101000000001100000111111121221212111222211121221111211111122112211222122221212222112211121122211211111111111111111111", "positions_angstrom": [[3.061, 5.74, 12.367], [10.18, 4.596, 9.387], [1.168, 0.719, 9.243], [2.556, 7.418, 8.668], [3.008, 1.771, 11.524], [4.579, 1.477, 11.218], [2.048, 0.667, 7.841], [3.734, 3.728, 5.907], [1.212, 9.663, 9.753], [0.396, 8.59, 7.623], [4.088, 7.032, 8.318], [5.14, 9.681, 6.788], [4.251, 5.845, 7.23], [2.116, 1.57, 10.217], [0.045, 0.102, 14.297], [8.718, 6.307, 10.691], [0.411, 7.202, 9.927], [0.59, 5.237, 11.704], [7.866, 5.01, 7.518], [4.957, 4.532, 6.592], [5.914, 10.472, 7.99], [8.26, 10.403, 9.257], [1.022, 4.642, 8.481], [4.654, 8.32, 7.528], [6.512, 0.627, 12.741], [6.373, 8.79, 10.107], [7.579, 8.41, 7.819], [7.849, 2.363, 8.258], [7.358, 1.238, 16.056], [9.134, 9.117, 5.746], [2.812, 3.38, 11.907], [1.551, 3.405, 7.569], [7.096, 4.386, 9.904], [1.189, 8.236, 8.971], [0.194, 2.497, 13.069], [10.218, 5.856, 10.453], [4.539, 9.665, 13.923], [7.139, 3.821, 8.338], [4.362, 8.163, 11.747], [9.204, 5.132, 5.375], [2.168, 4.838, 11.378], [6.347, 9.361, 5.713], [3.873, 10.435, 6.115], [2.177, 4.851, 9.699], [6.127, 9.988, 13.813], [7.524, 7.031, 5.632], [8.056, 4.829, 12.592], [10.168, 1.447, 9.382], [2.306, 0.413, 6.257], [2.332, 0.973, 12.801], [7.704, 5.474, 5.97], [7.001, 9.549, 8.813], [0.225, 5.644, 5.763], [2.143, 3.384, 6.027], [7.676, 8.526, 6.193], [5.615, 3.677, 7.809], [6.231, 4.824, 5.563], [2.024, 1.841, 5.524], [4.93, 6.658, 9.61], [7.485, 1.859, 10.757], [0.423, 7.21, 5.307], [0.58, 5.734, 7.357], [1.295, 9.807, 5.592], [1.266, 4.502, 5.198], [0.193, 8.676, 6.032], [5.495, 7.608, 10.815], [7.497, 5.338, 11.152], [8.488, 1.468, 9.49], [6.396, 6.463, 11.642], [6.13, 1.855, 11.773], [1.706, 1.505, 15.291], [1.019, 1.317, 13.789], [9.267, 6.954, 21.967], [3.769, 0.884, 20.1], [7.517, 9.707, 23.741], [5.77, 8.418, 23.361], [1.234, 8.341, 18.9], [2.272, 4.434, 21.777], [6.505, 9.691, 18.386], [4.021, 2.024, 23.799], [6.274, 0.308, 15.288], [8.282, 2.329, 15.303], [5.273, 6.777, 18.755], [9.274, 3.175, 23.365], [0.519, 0.59, 22.266], [5.775, 4.426, 21.78], [0.523, 2.024, 23.794], [8.457, 7.706, 18.872], [1.485, 6.794, 15.228], [8.635, 3.921, 18.905], [9.268, 8.419, 23.359], [9.334, 5.886, 19.326], [4.015, 9.708, 23.735], [7.519, 7.266, 23.787], [2.652, 3.544, 18.008], [6.937, 7.483, 16.229], [2.57, 6.47, 17.69], [3.649, 8.582, 19.801], [7.519, 5.835, 22.261], [1.558, 8.066, 16.739], [7.614, 1.224, 20.034], [9.915, 1.941, 17.647], [5.779, 1.085, 18.976], [8.215, 4.975, 15.292], [2.503, 6.966, 19.605], [4.016, 7.268, 23.787], [4.019, 4.463, 23.733], [2.709, 3.224, 19.949], [0.058, 0.42, 16.315], [0.515, 9.709, 23.732], [4.018, 5.837, 22.261], [8.083, 8.698, 17.205], [7.364, 5.884, 20.195], [7.523, 2.022, 23.802], [4.02, 0.59, 22.273], [0.521, 4.465, 23.728], [5.736, 4.914, 19.415], [5.773, 9.677, 21.782], [2.27, 6.956, 21.963], [5.774, 3.172, 23.367], [2.272, 1.704, 21.979], [3.771, 5.262, 20.144], [5.769, 6.95, 21.971], [0.544, 0.536, 20.092], [2.267, 9.68, 21.777], [9.272, 4.429, 21.778], [2.272, 3.176, 23.363], [5.772, 1.701, 21.986], [2.196, 10.082, 19.402], [0.768, 3.115, 19.976], [9.27, 1.705, 21.981], [7.521, 0.587, 22.274], [5.769, 4.668, 17.413], [6.69, 2.033, 17.32], [4.977, 3.017, 19.293], [2.268, 8.42, 23.356], [0.65, 6.034, 20.168], [8.998, 3.88, 16.782], [0.518, 5.839, 22.255], [7.524, 4.463, 23.735], [9.263, 9.68, 21.78], [9.553, 2.131, 19.596], [4.447, 3.164, 16.975], [0.52, 7.269, 23.783], [3.674, 0.352, 15.613], [3.466, 7.66, 13.611], [8.436, 0.13, 16.576], [9.237, 3.676, 13.838], [3.387, 8.51, 15.975], [0.106, 3.759, 15.631], [10.123, 8.861, 16.588], [1.766, 10.281, 17.328], [5.894, 3.265, 12.496], [3.582, 4.734, 15.818], [4.776, 6.61, 16.596], [5.085, 6.302, 14.321], [6.262, 8.19, 19.91], [7.218, 6.636, 14.097], [4.333, 4.18, 13.689], [4.308, 1.12, 17.524], [4.473, 2.439, 15.119], [7.08, 8.725, 13.689], [10.057, 5.566, 17.521], [1.577, 4.954, 16.396]]}, "structure_after_r2SCAN": {"cell_angstrom": [10.5, 10.5, 29.0], "elements": "O O Si O Si O O O O O Si Si O O O O O O O Si O O Si O O O O O Si O O O O Si O Si O Si O O Si O O O Si O O O Si O Si Si Si Si Si O O O O O O O O O Si Si Si Si O Si O Si O O O Hf O O O O O O O Hf Hf O O O O O Hf Hf O O O O O O Hf Hf O O Hf O Hf O O Hf Hf O Hf Hf O O Hf O Hf O O Hf O O O O O O Hf O Hf O O Hf O O O Hf O Hf Hf O O Hf Hf O Gd Gd O In O O O O O O Gd O Gd Gd Gd O O O O In", "tags": "11101100100001111100010011001010101110101001101101000000001100000111111121221212111222211121221111211111122112211222122221212222112211121122211211111111111111111111", "positions_angstrom": [[3.06, 5.815, 12.31], [10.18, 4.579, 9.39], [1.209, 0.716, 9.25], [2.556, 7.418, 8.668], [3.149, 1.839, 11.431], [4.714, 1.576, 11.083], [2.048, 0.667, 7.841], [3.734, 3.728, 5.907], [1.239, 9.66, 9.762], [0.396, 8.59, 7.623], [4.088, 7.032, 8.318], [5.14, 9.681, 6.788], [4.251, 5.845, 7.23], [2.181, 1.574, 10.195], [0.276, 0.164, 14.194], [8.7, 6.334, 10.612], [0.427, 7.202, 9.94], [0.582, 5.226, 11.698], [7.866, 5.01, 7.518], [4.957, 4.532, 6.592], [5.914, 10.472, 7.99], [8.257, 10.423, 9.242], [1.022, 4.642, 8.481], [4.654, 8.32, 7.528], [6.62, 0.763, 12.654], [6.423, 8.783, 10.111], [7.579, 8.41, 7.819], [7.849, 2.363, 8.258], [7.576, 1.39, 15.908], [9.134, 9.117, 5.746], [2.914, 3.441, 11.817], [1.551, 3.405, 7.569], [7.078, 4.396, 9.882], [1.189, 8.236, 8.971], [0.369, 2.541, 12.91], [10.205, 5.86, 10.435], [4.783, 9.697, 13.832], [7.139, 3.821, 8.338], [4.356, 8.228, 11.63], [9.204, 5.132, 5.375], [2.185, 4.874, 11.346], [6.347, 9.361, 5.713], [3.873, 10.435, 6.115], [2.172, 4.889, 9.678], [6.346, 10.095, 13.714], [7.524, 7.031, 5.632], [8.157, 4.869, 12.524], [10.218, 1.447, 9.351], [2.306, 0.413, 6.257], [2.555, 1.036, 12.747], [7.704, 5.474, 5.97], [7.001, 9.549, 8.813], [0.225, 5.644, 5.763], [2.143, 3.384, 6.027], [7.676, 8.526, 6.193], [5.615, 3.677, 7.809], [6.231, 4.824, 5.563], [2.024, 1.841, 5.524], [4.959, 6.648, 9.585], [7.642, 1.947, 10.737], [0.423, 7.21, 5.307], [0.58, 5.734, 7.357], [1.295, 9.807, 5.592], [1.266, 4.502, 5.198], [0.193, 8.676, 6.032], [5.513, 7.613, 10.776], [7.502, 5.342, 11.113], [8.552, 1.478, 9.454], [6.404, 6.47, 11.616], [6.252, 1.966, 11.669], [1.864, 1.668, 15.177], [1.206, 1.406, 13.674], [9.544, 7.085, 21.763], [4.053, 0.991, 19.932], [7.794, 9.837, 23.537], [6.047, 8.548, 23.157], [1.479, 8.479, 18.778], [2.548, 4.565, 21.574], [6.777, 9.852, 18.2], [4.298, 2.155, 23.596], [6.487, 0.432, 15.178], [8.464, 2.512, 15.154], [5.535, 6.89, 18.627], [9.55, 3.306, 23.161], [0.796, 0.721, 22.063], [6.052, 4.556, 21.577], [0.8, 2.155, 23.59], [8.726, 7.829, 18.648], [1.648, 6.92, 15.111], [8.895, 4.068, 18.727], [9.545, 8.549, 23.156], [9.607, 6.028, 19.151], [4.291, 9.839, 23.531], [7.795, 7.397, 23.584], [2.886, 3.656, 17.848], [7.147, 7.657, 16.08], [2.796, 6.608, 17.545], [3.899, 8.724, 19.585], [7.796, 5.966, 22.057], [1.736, 8.181, 16.626], [7.879, 1.348, 19.862], [10.159, 2.092, 17.488], [6.017, 1.218, 18.82], [8.469, 5.162, 15.184], [2.765, 7.105, 19.445], [4.293, 7.399, 23.583], [4.296, 4.594, 23.529], [2.965, 3.373, 19.774], [0.29, 0.557, 16.198], [0.792, 9.84, 23.528], [4.294, 5.968, 22.057], [8.306, 8.876, 17.023], [7.646, 6.015, 20.007], [7.8, 2.153, 23.598], [4.296, 0.721, 22.069], [0.798, 4.596, 23.525], [6.008, 5.036, 19.234], [6.05, 9.807, 21.579], [2.547, 7.087, 21.759], [6.05, 3.303, 23.164], [2.549, 1.835, 21.775], [4.034, 5.394, 19.956], [6.046, 7.081, 21.767], [0.816, 0.682, 19.917], [2.543, 9.811, 21.573], [9.548, 4.56, 21.574], [2.549, 3.307, 23.159], [6.049, 1.832, 21.782], [2.464, 10.209, 19.222], [1.027, 3.253, 19.813], [9.547, 1.835, 21.777], [7.798, 0.718, 22.07], [6.001, 4.792, 17.251], [6.907, 2.169, 17.183], [5.21, 3.153, 19.13], [2.545, 8.551, 23.153], [0.92, 6.162, 19.984], [9.241, 4.022, 16.612], [0.795, 5.97, 22.052], [7.8, 4.593, 23.532], [9.54, 9.81, 21.577], [9.819, 2.286, 19.43], [4.686, 3.29, 16.823], [0.796, 7.4, 23.579], [3.859, 0.486, 15.444], [3.502, 7.774, 13.53], [8.682, 0.296, 16.404], [9.475, 3.806, 13.671], [3.528, 8.641, 15.845], [0.322, 3.91, 15.426], [10.338, 9.009, 16.477], [1.987, 10.41, 17.186], [6.009, 3.402, 12.329], [3.802, 4.866, 15.711], [4.983, 6.785, 16.454], [5.239, 6.471, 14.184], [6.606, 8.31, 19.731], [7.414, 6.774, 13.955], [4.491, 4.346, 13.551], [4.549, 1.244, 17.376], [4.687, 2.578, 14.977], [7.373, 8.896, 13.572], [10.36, 5.683, 17.379], [1.797, 5.068, 16.263]]}, "run_times": ["melt and quench of 2 cells with the learned potential PET-MAD, 64 runs (164 atoms): 2,525 to 8,018 s each on 4 vCPUs (AMD EPYC, Intel Xeon).", "r²SCAN relaxation in VASP, 128 runs (164 atoms): 1,011 to 12,956 s each on 16 vCPUs (AMD EPYC, Intel Xeon).", "HSE06 single point in VASP, 4 runs (164 atoms): 1,352 to 2,880 s each on 16 vCPUs (AMD EPYC)."]}